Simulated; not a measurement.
{"fragment": "Ni(CH2CHCH)", "formula": "NiC3H4", "covered_by": "Al(CH3)*, 6 in the cell, or 6.4 a nm²", "face": "NiAl(110)", "about": "Part of a network of reactions for the thermal atomic layer deposition of NiAl on itself. The slab was cut from the crystal at rev-vdW-DF2's lattice (a = 2.881 Å), and is 6.2 Å thick, with its lowest 50% of atoms held and Al and Ni outermost. In rev-vdW-DF2 it had the lowest surface energy of 8 endings of 5 low-index faces that aren't polar, each in its smallest cell, at chemical potentials midway between those of the film's equilibria with its two neighbouring solids. In rev-vdW-DF2's tests of this slab with Cl, CO and an adatom, a finer k-mesh than the energies' moved an energy of adsorption by up to 0.02 eV (1.2%), a wider cell (where the site was the same) by 0.01 eV (1.1%), and more held layers by 0.04 eV (2.9%), where the percentages are of those energies' mean size.", "method": "Plane-wave PAW DFT in our DFT code. rev-vdW-DF2 made the structures and vibrations, from starts that learned potentials proposed, and r²SCAN+rVV10, optB88-vdW and RPBE are single points on those structures. optB88-vdW is close kin to rev-vdW-DF2, so their agreement shows little. RPBE has no dispersion, so it binds large fragments too weakly, to the slab and to each other. A star marks what is adsorbed. Energies are electronic, with no zero-point energy unless they say so. PET-MAD ran with D3 dispersion. The slab is Al32Ni32, with its lowest 32 atoms held, in a cell of 0.94 nm² by 25 Å, with a dipole correction. Its k-mesh is 2×2 shifted for structures and 3×3 for energies, which are extrapolated from a Gaussian smearing of 0.2 eV. Each energy had a search for lower electronic states. rev-vdW-DF2's also tested for a magnet, and the other methods have spin only where it found one. In a bond or a structure the slab's atoms are marked (s) and the layer's (l), and z is from the slab's highest atom under the layer alone. Atoms count as bonded within 1.22 times the sum of their covalent radii plus 0.1 Å, and hollows of different stacking aren't told apart. Wavenumbers are with the slab held still, so by the reduced mass the stretch of a bond to one of its atoms is too low, by up to about half where that atom is much the lighter. The layer is held still too, so the stretch of a heavy atom's bond to one of its light atoms can be several times too low. The layer's copies are spectators, and whatever the equation names is added to them. Every structure has that same count, which stay whole on the slab but are arranged anew, and its energy is taken against the layer alone, as its own search arranged it, which needn't be the lowest way. What is added can squeeze the spectators into the rest of a small cell, which can cost more than on a wide face at this coverage. Only a metal atom that is added, bare or in a complex, may bond to spectators, and not if one of its ligands is their like. Any other bond to one counts as another species, and so as another step. Whether such a layer would form, or last at a process's temperature, isn't tested here.", "the_layer_alone_in_rev-vdW-DF2": {"copies_by_their_bonds": {"Al to 2 Al and 2 Ni": 6}, "contacts_of_bonding_length_between_copies": {"Al–Al": 4}}, "known_errors": ["Against 9 binding energies of H, O and small molecules on Ru, Rh and Ir, derived from measurements, the mean absolute error was 0.33 eV (29% of the mean size) in rev-vdW-DF2, 0.49 (43%) in r²SCAN+rVV10, 0.33 (29%) in optB88-vdW and 0.29 (25%) in RPBE. In rev-vdW-DF2, all of them were too strong. RPBE's error is mostly that of NH₃ and two alkanes, which it binds too weakly or not at all. In rev-vdW-DF2, 7 differences between them of over 0.2 eV (0.61 on average) were 25% off, and 100% had the right sign. So rev-vdW-DF2 missed our pass mark (0.2 eV and 25%, with differences under 50% off and 85% right in sign). Trends between faces are barely tested. No measured case had a halogen, a precursor or a large ligand, or was on Mo or a compound.", "In all 26 whole reactions that were checked against tabulated enthalpies (of metal halides, carbonyls and RuO₄), all four methods put the way from the gaseous precursor to the film too far uphill, by a mean 1.6 to 1.9 eV a molecule (47% to 57% of the mean size). Their spread doesn't show this error, and how it's shared among the steps is unknown.", "That check is of clean faces. Among spectators only two values were checked, water's binding among O on Ru and CO's barrier to burning among O on Rh (with 0.44 of a layer, against the measured 0.5), and the mean absolute error was 0.18 eV (20% of the mean size) in rev-vdW-DF2, 0.33 (37%) in r²SCAN+rVV10, 0.18 (21%) in optB88-vdW and 0.27 (30%) in RPBE. These are too few for a pass.", "A lower arrangement may exist. A fragment that is no step's reactant has seldom had such a start.", "Of 161 random states and tops on covered faces, a search twice as long from another seed found one lower by over 0.1 eV for 29 (18%), by 1.12 eV at most, and only a higher one for 25. It found one for 1 of the 2 that had none.", "In 14 random cases with no spin in the narrower cells, VASP's r²SCAN+rVV10 gave the saddles' heights over their two ends within 0.008 eV of this program's on average (1.0% of their mean size), and 0.04 eV at worst."], "search": "The learned potential PET-MAD relaxed 56 starts, and then 48 changes to the lowest. Some were set aside, as it bonded to a spectator (35 starts). Another learned potential relaxed the lowest again. DFT relaxed 5 of the proposed structures. The given state is from one that was taken from the path of a step.", "reaction": "Ni(solid) + 3 CH4(g) → Ni(CH2CHCH)* + 4 H2(g)", "its_energy_eV": {"covered": {"rev-vdW-DF2": 4.17, "r²SCAN+rVV10": 4.56, "optB88-vdW": 4.14, "RPBE": 5.88, "range": "1.74 eV, 37% of their mean size (0.42 eV without RPBE)", "signs": "agree"}, "clean": {"rev-vdW-DF2": 3.85, "r²SCAN+rVV10": 4.22, "optB88-vdW": 3.83, "RPBE": 4.84}}, "rise_from_the_clean_face_eV": {"rev-vdW-DF2": 0.31, "r²SCAN+rVV10": 0.34, "optB88-vdW": 0.31, "RPBE": 1.04, "range": "0.73 eV, 146% of their mean size (0.03 eV without RPBE)", "signs": "agree"}, "in_rev-vdW-DF2": {"bonded": "Ni to 2 Al and 1 Ni; C to 1 Al and 1 Ni; C to 1 Ni; Ni to a spectator's Al (×3)", "bonded_on_the_clean_face": "Ni to 2 Al and 2 Ni; C to 1 Al and 2 Ni", "bonds_to_the_slab_Å": {"Ni1–Al(s)": [2.25, 2.5], "Ni1–Ni(s)": [2.7], "C2–Al(s)": [2.07], "C2–Ni(s)": [2.08], "C4–Ni(s)": [2.28]}, "own_bonds_Å": {"C2–H3": 1.1, "C2–C4": 1.41, "C4–H5": 1.1, "Ni1–C6": 2.04, "C4–C6": 1.48, "C6–H7": 1.11, "C6–H8": 1.1}, "bader_charge_e": -2.51, "bader_charges_e": {"Ni1": -1.44, "C2": -0.72, "H3": -0.01, "C4": -0.09, "H5": -0.03, "C6": -0.21, "H7": 0.01, "H8": -0.02}, "work_function_eV": {"the_layer_alone": 4.16, "with_it": 4.3}, "wavenumbers_cm-1": "129 158 180 206 223 245 307 394 425 534 618 780 883 934 954 1055 1181 1212 1350 1395 2902 2909 2964 3003", "to_the_nearest_spectators_Å": ["Ni1–Al(l) 2.44", "Ni1–Al(l) 2.46", "Ni1–Al(l) 2.49"], "structure_Å": "Ni1 0.00 0.00 1.63; C2 -3.90 -1.36 1.65; H3 -3.74 -2.37 2.05; C4 -2.87 -0.47 2.00; H5 -3.08 0.61 1.93; C6 -1.58 -0.78 2.66; H7 -1.44 -0.18 3.58; H8 -1.54 -1.85 2.92; Al(s) 1.11 1.31 -0.18; Al(s) -0.56 -1.09 -0.26; Ni(s) -1.34 1.34 -0.29; Al(s) -5.44 -1.10 0.30; Ni(s) -2.99 -1.08 -0.20; Al(l) 1.07 -2.18 1.89; Al(l) -0.50 2.41 1.76; Al(l) 2.44 0.40 1.90"}, "notes": ["Ni(CH2CHCH)* is bound differently on the clean face (Ni to 2 Al and 2 Ni; C to 1 Al and 2 Ni), so the two faces' values are of unlike states."], "doubts": ["Some of these results are doubtful; see the notes after them."], "notes_on_the_results": {"doubts": ["In rev-vdW-DF2 3 of 5 starts of Ni(CH2CHCH)* didn't stay as they were. The lowest of those bonded to a spectator, or changed or pushed off one, 0.09 eV below the given state, which may be short-lived."]}, "run_times": ["a search for a fragment's layers with the learned potential PET-MAD (119 atoms): 1,716 s on 16 vCPUs (AMD EPYC).", "anneals by molecular dynamics, and relaxations with a learned potential, and not DFT (94 atoms): 139 s on one shared H100.", "relaxations with a learned potential, and not DFT, 2 runs (94 to 102 atoms): 1 to 2 s each on one shared H100.", "rev-vdW-DF2 relaxation of a slab in our DFT code, 10 runs (94 to 102 atoms): 64 to 272 s each on 16 vCPUs (AMD EPYC, Intel Xeon).", "rev-vdW-DF2 single point on a slab in our DFT code, with a search for lower electronic states, 3 runs (94 to 102 atoms): 32 to 254 s each on 16 vCPUs (AMD EPYC, Intel Xeon).", "a search for a fragment's poses with the learned potential PET-MAD (72 atoms): 443 s on 16 vCPUs (AMD EPYC).", "a search for a fragment's poses among spectators with the learned potential PET-MAD (102 atoms): 809 s on 16 vCPUs (Intel Xeon).", "r²SCAN+rVV10 single point on a slab in our DFT code, with a search for lower electronic states, 2 runs (94 to 102 atoms): 92 to 99 s each on 16 vCPUs (AMD EPYC).", "optB88-vdW single point on a slab in our DFT code, with a search for lower electronic states, 2 runs (94 to 102 atoms): 35 to 84 s each on 16 vCPUs (AMD EPYC).", "RPBE single point on a slab in our DFT code, with a search for lower electronic states, 2 runs (94 to 102 atoms): 22 to 31 s each on 16 vCPUs (AMD EPYC, Intel Xeon).", "rev-vdW-DF2 force constants of an adsorbate by finite differences in our DFT code, 2 runs (102 atoms): 312 to 598 s each on 16 vCPUs (Intel Xeon)."]}